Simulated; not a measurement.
{"material": "amorphous Ge₂₅Ga₁₃Se₆₂", "nominal_atomic_percent": {"Ga": 13.0, "Ge": 25.0, "Se": 62.0}, "how_its_cells_were_made": "A learned potential (a NEP) cooled 6 melts of about 100 atoms (starting temperature 1200 K) at 0.7 K/ps, under 0.3 GPa, and another, PET-MAD, annealed them. VASP, in r²SCAN+rVV10 without spin, then relaxed each glass's atoms and volume at 0 K. The melts were cooled under a load, which was chosen to bring six trial glasses near their measured densities. So fast a quench leaves more disorder than a real glass has, and the composition may really crystallise or unmix.", "cell": "Number 2 of 6. One cell's values scatter about the glass's.", "atoms_in_the_cell": {"Ga": 14, "Ge": 25, "Se": 62}, "structure": {"method": "A learned potential's quench, last relaxed in r²SCAN+rVV10 by our DFT code.", "cubic_cell_side_angstrom": 14.161, "positions_angstrom": {"Ga": [[6.98, 4.26, 1.4], [1.56, 13.1, 1.34], [6.48, 6.81, 4.05], [9.07, 13.78, 13.66], [4.91, 8.56, 11.14], [12.02, 7.03, 3.58], [12.31, 5.25, 6.87], [2.31, 10.81, 9.38], [0.15, 2.52, 0.66], [2.02, 4.36, 8.34], [10.79, 11.37, 8.26], [2.85, 0.94, 12.92], [3.8, 1.48, 10.09], [9.8, 11.0, 11.76]], "Ge": [[5.83, 1.76, 4.29], [9.77, 8.24, 7.22], [10.9, 3.32, 8.89], [7.41, 10.04, 9.36], [5.52, 7.94, 0.49], [14.05, 12.26, 7.36], [13.06, 8.9, 6.61], [12.13, 13.87, 2.06], [3.29, 13.79, 7.09], [4.14, 12.25, 3.57], [9.03, 3.06, 11.88], [8.76, 13.83, 3.17], [6.78, 10.82, 3.03], [13.69, 4.13, 3.54], [12.46, 5.89, 0.16], [8.47, 14.15, 9.38], [12.65, 11.78, 13.97], [5.19, 12.1, 12.14], [8.4, 4.61, 5.62], [4.05, 4.95, 6.01], [1.53, 7.36, 10.39], [0.72, 6.01, 0.82], [2.16, 7.51, 13.59], [1.7, 3.68, 11.73], [9.05, 6.13, 12.97]], "Se": [[12.27, 3.68, 1.32], [0.75, 12.01, 13.53], [3.41, 10.39, 11.54], [9.11, 8.99, 10.62], [3.75, 11.56, 7.56], [7.51, 6.9, 6.19], [1.98, 3.82, 5.96], [11.44, 4.91, 4.58], [10.55, 12.76, 10.23], [5.78, 8.4, 8.92], [5.27, 5.61, 0.34], [1.94, 11.63, 3.2], [0.33, 6.6, 3.18], [5.31, 2.7, 2.22], [14.1, 6.81, 6.46], [12.85, 3.01, 7.57], [11.28, 2.63, 11.17], [11.59, 14.09, 13.82], [6.02, 3.46, 5.98], [5.52, 12.24, 1.63], [0.21, 11.94, 9.66], [4.2, 5.4, 8.34], [2.04, 8.59, 8.52], [3.49, 6.55, 11.73], [0.55, 10.43, 5.95], [3.41, 0.32, 0.93], [10.85, 0.67, 3.73], [9.03, 11.46, 3.34], [1.59, 2.33, 9.59], [3.22, 13.54, 11.13], [1.95, 4.01, 1.15], [5.39, 10.77, 4.94], [12.35, 11.54, 2.17], [0.11, 0.71, 2.37], [11.93, 9.24, 8.67], [11.22, 8.9, 5.0], [8.03, 4.92, 10.94], [8.36, 11.58, 13.53], [4.86, 1.14, 8.01], [8.59, 10.65, 7.29], [7.12, 8.51, 2.27], [0.31, 5.48, 9.71], [11.17, 7.43, 1.41], [0.46, 1.57, 12.66], [6.65, 8.74, 12.77], [10.58, 5.68, 8.47], [3.4, 8.96, 0.86], [7.58, 0.4, 5.08], [11.85, 12.78, 6.67], [3.79, 0.35, 4.62], [7.99, 0.75, 1.27], [8.21, 5.38, 3.11], [11.51, 6.04, 12.23], [11.84, 10.1, 12.64], [1.01, 0.12, 6.72], [9.06, 3.78, 0.06], [7.96, 0.89, 11.81], [4.28, 2.76, 12.09], [0.5, 8.5, 12.2], [9.11, 2.09, 8.1], [4.14, 6.45, 4.19], [6.51, 12.1, 10.0]]}}, "density": {"method": "The volume that VASP's r²SCAN+rVV10 gave after the learned potential's quench.", "known_error": "It was about 4% under the measured density in 32 chalcogenide glasses and films.", "g_per_cm3": 4.5}, "thermal_conductivity": {"method": "Calculated by the harmonic theory of Allen and Feldman, in r²SCAN+rVV10 without spin, by our plane-wave PAW DFT code. That relaxed the cell's atoms again at its volume, to 0.003 eV/Å, and found its force constants by perturbation theory, at 420 eV and Γ. They were interpolated to 4×4×4 wavevectors, with the long-ranged forces of the Born charges. A mode's diffusivity sums its couplings to the others by the heat flux, and we gave that sum's delta function a Gaussian's standard deviation of 0.44 meV, which is four spacings of the lower half of the modes. The modes have Bose–Einstein statistics, and the structure is frozen at every temperature. Anharmonicity, the long free paths of sound waves, any electrons' heat and a film's interfaces are left out.", "known_error": "It usually reads low, and it failed its check on changes. For about 35 chalcogenide glasses and films at room temperature, it gave a median of about 0.75 of the measured value, and 0.6 to 1.15 for eight in ten. Most bulk selenides read about 0.7, as did Ge₂Sb₂Te₅, the best-measured film, while one laboratory's films and two Te-rich glasses mostly read high. It followed the changes among bulk Ge–Ga–Se glasses, but among like tellurides it did worse than assuming none. Other temperatures are unchecked, and many such glasses soften or crystallise below 600 K.", "at_300_k_w_per_m_k": 0.188, "along_x_y_and_z_at_300_k_w_per_m_k": [0.193, 0.183, 0.189], "by_temperature_w_per_m_k": {"100 K": 0.163, "150 K": 0.177, "200 K": 0.183, "250 K": 0.186, "300 K": 0.188, "400 K": 0.19, "500 K": 0.191, "600 K": 0.192}}, "dielectric_response": {"method": "Perturbation theory in r²SCAN+rVV10 by our DFT code, on one shifted k-point, with the ions' part from the harmonic modes at Γ. One soft mode can dominate that part in a cell.", "known_error": "These weren't checked against measurements, and defect levels in a quenched cell's gap can inflate them. In 99 chalcogenide cells the electronic constant was a median 6% above that of a method in VASP, and the static one 9%.", "electronic_dielectric_constant": 7.05, "static_dielectric_constant": 11.6, "mean_born_charges_e": {"Ga": 2.44, "Ge": 2.43, "Se": -1.53}}, "run_times": ["r²SCAN+rVV10 relaxation, perturbation theory with a field and Allen–Feldman sums in our DFT code (101 atoms): 3,271 s on 16 vCPUs (AMD EPYC)."]}